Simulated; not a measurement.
{"formula": "Ac2ZrP2N6", "space_group": "R-3m", "property": "band gap", "method": {"name": "HSE06, without phonons or spin–orbit coupling, but for the values that name the coupling", "program": "dft", "known_error": "In our tests on 150 semiconductors to which it gave 1 to 4 eV, HSE06 missed the measured gap by 0.3 eV on average, and was up to about 1 eV too narrow in ionic ones."}, "notes": ["The change that spin–orbit coupling makes to the gap is from HSE06 made self-consistent with it.", "In our tests on 16 gaps under 4 eV, HSE06 with the coupling was 0.2 eV narrower than measured on average, and it can be 1 eV narrower in an ionic crystal.", "Coordinates of k are in the reciprocal axes of the conventional cell."], "values": {"band_gap_eV": 2.69, "gap_type": "indirect", "valence_top_at": "zone-boundary point k = (0, 0, 1.5)", "conduction_bottom_at": "Γ", "least_direct_gap_eV": 3.08, "least_direct_gap_at": "Γ", "band_gap_with_spin_orbit_eV": 2.61, "least_direct_gap_with_spin_orbit_eV": 3.0}, "structure": {"cell": {"a": 5.706, "c": 16.549}, "sites": [["Ac", "6c", 0, 0, 0.2331], ["Zr", "3a", 0, 0, 0], ["P", "6c", 0, 0, 0.4366], ["N", "18h", 0.1587, 0.8413, 0.5877]], "relaxed_in": "r²SCAN", "starting_structure": "a calculated one from the Alexandria database"}, "ground_state": {"method": "r²SCAN", "program": "dft", "energy_above_hull_meV_per_atom": 0, "band_gap_eV": 2.04, "band_gap_with_spin_orbit_eV": 1.96, "magnetic_order": "none"}, "run_times": {"this_property": ["HSE06 single point with band energies, 2 runs (11 atoms, bands at 1 k-point): 10 s (25 k-points) and 31 s (4×4×4 k-mesh) on 16 vCPUs (Intel Xeon).", "HSE06+SOC single point with band energies (11 atoms, 25 k-points, bands at 1 k-point): 3.0 min on 32 vCPUs (Intel Xeon).", "Together these used 1.8 vCPU-hours."]}}